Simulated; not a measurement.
{"formula": "C18H16FNO2", "space_group": "P2_1", "property": "band gap", "method": {"name": "HSE06, without phonons or spin–orbit coupling, but for the values that name the coupling", "program": "dft", "known_error": ""}, "notes": ["HSE06's band edges were sought on its k-mesh, at points where the ground state's bands lie at or near their edges, and where its own levels pointed to a narrower gap. So a place that symmetry doesn't fix is usually taken from those bands, and is only rough.", "Coordinates of k are in the reciprocal axes of the conventional cell."], "values": {"band_gap_eV": 3.85, "gap_type": "indirect, but nearly direct", "valence_top_at": "zone-boundary point k = (0.5, 0, 0)", "conduction_bottom_at": "near k = (0.47, 0.37, 0.05)", "least_direct_gap_eV": 3.86, "least_direct_gap_at": "near k = (0.49, 0.27, −0.02)", "band_gap_with_spin_orbit_eV": 3.86}, "structure": {"cell": {"a": 9.883, "b": 6.167, "c": 12.207, "beta": 105.52}, "sites": [["C", "2a", 0.0223, 0, 0.2126], ["C", "2a", 0.0286, 0.4165, 0.1239], ["C", "2a", 0.094, 0.7893, 0.9153], ["C", "2a", 0.0978, 0.5775, 0.8683], ["C", "2a", 0.1424, 0.1242, 0.2464], ["C", "2a", 0.1439, 0.3365, 0.2029], ["C", "2a", 0.1581, 0.145, 0.6075], ["C", "2a", 0.1662, 0.9602, 0.6728], ["C", "2a", 0.2122, 0.8638, 1], ["C", "2a", 0.2207, 0.45, 0.9066], ["C", "2a", 0.2553, 0.4618, 0.5266], ["C", "2a", 0.2749, 0.2639, 0.6003], ["C", "2a", 0.2722, 0.026, 0.3237], ["C", "2a", 0.2983, 0.8881, 0.7338], ["C", "2a", 0.3289, 0.7347, 0.0369], ["C", "2a", 0.3335, 0.5268, 0.9895], ["C", "2a", 0.4058, 0.1897, 0.6637], ["C", "2a", 0.4177, 0.0022, 0.7288], ["H", "2a", 0.0226, 0.838, 0.2473], ["H", "2a", 0.0309, 0.5782, 0.0894], ["H", "2a", 0.0712, 0.8743, 0.6746], ["H", "2a", 0.1669, 0.4406, 0.4518], ["H", "2a", 0.2085, 0.0238, 0.0362], ["H", "2a", 0.2236, 0.2903, 0.8697], ["H", "2a", 0.2374, 0.4351, 0.2312], ["H", "2a", 0.2318, 0.6044, 0.5712], ["H", "2a", 0.3075, 0.7421, 0.7847], ["H", "2a", 0.3546, 0.6512, 0.4345], ["H", "2a", 0.3951, 0.3847, 0.4346], ["H", "2a", 0.4183, 0.7923, 0.103], ["H", "2a", 0.427, 0.4278, 0.019], ["H", "2a", 0.4712, 0.5432, 0.5508], ["H", "2a", 0.5002, 0.2785, 0.6624], ["H", "2a", 0.4794, 0.4437, 0.2254], ["O", "2a", 0.2668, 0.8295, 0.3482], ["O", "2a", 0.3805, 0.1451, 0.3565], ["N", "2a", 0.3798, 0.5119, 0.4858], ["F", "2a", 0.0303, 0.2154, 0.5472]], "relaxed_in": "r²SCAN+rVV10", "starting_structure": "a measured one from the Crystallography Open Database"}, "ground_state": {"method": "r²SCAN+rVV10", "program": "dft", "energy_above_hull_meV_per_atom": 179, "band_gap_eV": 3.18, "magnetic_order": "none"}, "notes_on_the_results": {"notes": ["The gap with spin–orbit coupling is HSE06's, plus the 0.01 eV that the coupling adds to the gap in r²SCAN on this structure."]}, "run_times": {"this_property": ["HSE06 single point with band energies (76 atoms, 12 k-points, bands at 8 k-points): 93 s on 32 vCPUs (Intel Xeon).", "r²SCAN single point, 2 runs (76 atoms): 27 s (18 k-points) and 38 s (60 k-points) on 16 vCPUs (Intel Xeon).", "r²SCAN single point with band energies, 3 runs (76 atoms, 18 k-points): from 43 s (bands at 17 k-points) to 75 s (bands at 57 k-points) on 16 vCPUs (Intel Xeon), summing to 3.0 min.", "r²SCAN+SOC single point with band energies (76 atoms, 18 k-points, with a search for the band edges over many further k-points): 5.6 min on 16 vCPUs (Intel Xeon).", "Together these used 3.4 vCPU-hours.", "Of these, the runs added for a study of the band edges with spin–orbit coupling (methods run: r²SCAN, r²SCAN+SOC) used 2.6 vCPU-hours.", "A calculation may also rest on runs that weren't added for it."]}}